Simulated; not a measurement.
{"series": "Permittivity and gap: anatase TiO₂ with 1 La for Ti and 1 M for Ti in 8 formula units, in the lowest arrangement found, stress-free", "what_changes": "M", "about": "These values are gathered from the members' own records, and the series may have further members that aren't given here. A pair of members is compared in the methods that have both. The methods disagree on it if two put it in opposite orders, each by more than any stated margin, and it's otherwise too close to tell if one is within that margin. Signs are counted likewise. A percentage is null where the mean size is within the margin. Agreement between methods doesn't show that they're right.", "quantities": [{"quantity": "1000 over the mean static permittivity", "methods_and_checks": ["DFT in VASP at 0 K, in small ordered cells, from structures that the learned potential PET-MAD proposed. Each functional has its own relaxations. A ferroelectric cell's permittivity is that of one frozen domain. So a dopant or strain that makes it more polar can lower it here, and yet raise it at room temperature, by bringing the Curie point nearer. No such permittivity has a check against measurements. Of the checks against measurements that bear on such cells, r²SCAN+rVV10 passed 1 and missed 3, as the members' records say. It missed the check of changes with doping and alloying. A doped cell is one arrangement in one shape of cell, either of which can decide the sign of a change."], "members": [{"member": "P", "note": "By formal charges, its ions' shifts give a polarisation in µC/cm² of 62.8 in r²SCAN+rVV10, 66.2 in PBEsol and 63.2 in the LDA. The anatase cell ends in another form in PBEsol than in the LDA, so their values are for different structures, in which some distances differ by about 0.5 Å or more, even at one volume. Its own record lists a doubt.", "r²SCAN+rVV10": 35.7, "PBEsol": 42.5, "LDA": 39.0}, {"member": "Sb", "note": "By formal charges, its ions' shifts give a polarisation in µC/cm² of 11.7 in r²SCAN+rVV10, 11.5 in PBEsol and 11.5 in the LDA. Its own record lists a doubt.", "r²SCAN+rVV10": 22.7, "PBEsol": 25.0, "LDA": 25.2}, {"member": "Ta", "note": "By formal charges, its ions' shifts give a polarisation in µC/cm² of 6.4 in r²SCAN+rVV10, 6 in PBEsol and 7.7 in the LDA. Its own record lists a doubt.", "r²SCAN+rVV10": 24.0, "PBEsol": 23.8, "LDA": 21.2}, {"member": "V", "note": "As the cell repeats, its added La and V atoms form endless sheets of sites under 4 Å apart. By formal charges, its ions' shifts give a polarisation in µC/cm² of 9.4 in r²SCAN+rVV10, 8.3 in PBEsol and 8.3 in the LDA. Its own record lists a doubt.", "r²SCAN+rVV10": 17.4, "PBEsol": 7.9, "LDA": 22.9}], "agreement": {"margin": 0.5, "all methods": {"on_each_member's_sign": {"agree": 4, "disagree": 0}, "on_each_pair's_order": {"agree": 4, "disagree": 2}}, "PBEsol against r²SCAN+rVV10": {"on_each_member's_sign": {"agree": 4, "disagree": 0}, "on_each_pair's_order": {"agree": 5, "disagree": 1}, "mean_difference": -0.15, "mean_absolute_difference_as_percent_of_the_mean_size": 18.8, "mean_absolute_difference_in_changes_between_members_as_percent_of_their_mean_size": 91.5}, "LDA against r²SCAN+rVV10": {"on_each_member's_sign": {"agree": 4, "disagree": 0}, "on_each_pair's_order": {"agree": 4, "disagree": 2}, "mean_difference": 2.12, "mean_absolute_difference_as_percent_of_the_mean_size": 14.1, "mean_absolute_difference_in_changes_between_members_as_percent_of_their_mean_size": 45.7}}}, {"quantity": "the permittivity between fields of ±1 MV/cm along the most polarisable axis", "methods_and_checks": ["DFT in VASP at 0 K, in small ordered cells, from structures that the learned potential PET-MAD proposed. Each functional has its own relaxations. Of the checks against measurements that bear on such cells, r²SCAN+rVV10 passed none and missed 1, as the members' records say. A doped cell is one arrangement in one shape of cell, either of which can decide the sign of a change."], "members": [{"member": "P", "note": "The anatase cell ends in another form in PBEsol than in the LDA, so their values are for different structures, in which some distances differ by about 0.5 Å or more, even at one volume. Its own record lists a doubt.", "r²SCAN+rVV10": 37.8, "PBEsol": 27.2, "LDA": 31.2}, {"member": "Sb", "note": "The field switches it in PBEsol. Its own record lists a doubt.", "r²SCAN+rVV10": 67.5, "PBEsol": 74.9, "LDA": 55.3}, {"member": "Ta", "note": "Its own record lists a doubt.", "r²SCAN+rVV10": 44.8, "PBEsol": 50.8, "LDA": 40.8}, {"member": "V", "note": "As the cell repeats, its added La and V atoms form endless sheets of sites under 4 Å apart. Its own record lists a doubt.", "r²SCAN+rVV10": 69.7, "PBEsol": 79.1, "LDA": 58.2}], "agreement": {"margin": 1.7, "all methods": {"on_each_member's_sign": {"agree": 4, "disagree": 0}, "on_each_pair's_order": {"agree": 6, "disagree": 0}}, "PBEsol against r²SCAN+rVV10": {"on_each_member's_sign": {"agree": 4, "disagree": 0}, "on_each_pair's_order": {"agree": 6, "disagree": 0}, "mean_difference": 3.05, "mean_absolute_difference_as_percent_of_the_mean_size": 15.2, "mean_absolute_difference_in_changes_between_members_as_percent_of_their_mean_size": 51.9}, "LDA against r²SCAN+rVV10": {"on_each_member's_sign": {"agree": 4, "disagree": 0}, "on_each_pair's_order": {"agree": 6, "disagree": 0}, "mean_difference": -8.57, "mean_absolute_difference_as_percent_of_the_mean_size": 15.6, "mean_absolute_difference_in_changes_between_members_as_percent_of_their_mean_size": 24.9}}}, {"quantity": "the gap, in eV", "methods_and_checks": ["DFT in VASP at 0 K, in small ordered cells, from structures that the learned potential PET-MAD proposed. Each functional has its own relaxations, but for the hybrids and any G₀W₀, which are on the r²SCAN+rVV10 structures. Of the checks against measurements that bear on such cells, HSE06 passed 1 and missed none, as the members' records say. A doped cell is one arrangement in one shape of cell, either of which can decide the sign of a change."], "members": [{"member": "P", "note": "The anatase cell ends in another form in PBEsol than in the LDA, so their values are for different structures, in which some distances differ by about 0.5 Å or more, even at one volume. Its own record lists a doubt.", "r²SCAN+rVV10": 2.72, "PBEsol": 2.56, "LDA": 2.3, "HSE06": 3.87, "dielectric-dependent hybrid": 4.16}, {"member": "Sb", "note": "Its own record lists a doubt.", "r²SCAN+rVV10": 2.52, "PBEsol": 2.17, "LDA": 2.08, "HSE06": 3.65, "dielectric-dependent hybrid": 3.78}, {"member": "Ta", "note": "Its own record lists a doubt.", "r²SCAN+rVV10": 2.62, "PBEsol": 2.14, "LDA": 2.24, "HSE06": 3.76, "dielectric-dependent hybrid": 3.77}, {"member": "V", "note": "As the cell repeats, its added La and V atoms form endless sheets of sites under 4 Å apart. Its own record lists a doubt.", "r²SCAN+rVV10": 2.26, "PBEsol": 1.98, "LDA": 1.86, "HSE06": 3.47, "dielectric-dependent hybrid": 3.48}], "agreement": {"margin": 0.02, "all methods": {"on_each_member's_sign": {"agree": 4, "disagree": 0}, "on_each_pair's_order": {"agree": 5, "disagree": 1}}, "PBEsol against r²SCAN+rVV10": {"on_each_member's_sign": {"agree": 4, "disagree": 0}, "on_each_pair's_order": {"agree": 5, "disagree": 1}, "mean_difference": -0.318, "mean_absolute_difference_as_percent_of_the_mean_size": 12.5, "mean_absolute_difference_in_changes_between_members_as_percent_of_their_mean_size": 69.6}, "LDA against r²SCAN+rVV10": {"on_each_member's_sign": {"agree": 4, "disagree": 0}, "on_each_pair's_order": {"agree": 6, "disagree": 0}, "mean_difference": -0.41, "mean_absolute_difference_as_percent_of_the_mean_size": 16.2, "mean_absolute_difference_in_changes_between_members_as_percent_of_their_mean_size": 13.5}, "HSE06 against r²SCAN+rVV10": {"on_each_member's_sign": {"agree": 4, "disagree": 0}, "on_each_pair's_order": {"agree": 6, "disagree": 0}, "mean_difference": 1.16, "mean_absolute_difference_as_percent_of_the_mean_size": 45.8, "mean_absolute_difference_in_changes_between_members_as_percent_of_their_mean_size": 16.9}, "dielectric-dependent hybrid against r²SCAN+rVV10": {"on_each_member's_sign": {"agree": 4, "disagree": 0}, "on_each_pair's_order": {"agree": 5, "disagree": 0, "too_close_to_tell": 1}, "mean_difference": 1.27, "mean_absolute_difference_as_percent_of_the_mean_size": 50.1, "mean_absolute_difference_in_changes_between_members_as_percent_of_their_mean_size": 61.5}}}]}